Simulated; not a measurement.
{"formula": "YCoB2", "space_group": "Pnma", "property": "phonon spectrum", "method": {"name": "harmonic phonons by finite displacements in r²SCAN", "program": "The DFT code for the forces and phonopy 4.13 for the interpolation, with our own scripts for the force constants and sums", "known_error": "In our tests of r²SCAN on magnetic insulators, mostly with a U, the highest optical frequency at Γ, without any longitudinal shift, was typically 1% from the measured one and at worst 35% (17 crystals), and the entropy, which lacks the spins' part, up to 22% too low (4)."}, "notes": ["The force constants are from frozen waves at 8 distinct wavevectors, on a superlattice that is at least 10 Å across.", "The sums over the modes are given whether or not the crystal survives to each temperature, and leave out anharmonicity, thermal expansion and the spins' part.", "An instability between the calculated wavevectors could be missed, as could a weak one to a uniform strain.", "The Debye temperature is that of a Debye spectrum with the same mean frequency, and can lie far from the usual one, which rests on the sound waves.", "The dispersion's lines are in the reciprocal axes of the conventional cell, and run from Γ up to the wave that doubles the primitive cell. A point with * is interpolated, which is least sure for the lowest branches, and can make a real mode imaginary. Without the LO–TO splitting, its longitudinal modes may be too low at ζ = 0, and any interpolated point is less sure.", "Wavevectors q are in the reciprocal axes of the conventional cell.", "The remaining notes are on the crystal's structure and ground state.", "r²SCAN puts the magnetic metals Cr, Fe and Co too low in energy beside many of their compounds, so one that has been made can seem unstable, most of all where that element is among its competing phases.", "r²SCAN can choose the wrong magnetic order, or give one to a crystal that really has none."], "caution": "Some of these results are doubtful; see the notes after them.", "structure": {"cell": {"a": 5.766, "b": 5.222, "c": 6.096}, "sites": [["Y", "4c", 0.0053, 0.25, 0.1571], ["Co", "4c", 0.1824, 0.25, 0.6805], ["B", "8d", 0.1251, 0.5884, 0.4576]], "relaxed_in": "r²SCAN", "starting_structure": "a calculated one from the Alexandria database"}, "values": {"has_imaginary_modes": false, "highest_frequency_cm-1": 925, "optical_frequencies_at_gamma_cm-1": [128, 138, 157, 177, 178, 180, 186, 188, 197, 202, 203, 206, 206, 212, 214, 214, 214, 218, 226, 244, 246, 357, 357, 442, 452, 471, 477, 480, 489, 503, 505, 507, 536, 544, 553, 555, 577, 608, 616, 691, 695, 880, 890, 922, 925], "frequencies_at_zone_boundary_cm-1": {"q = (1/2, 0, 0)": [104, 104, 108, 108, 166, 166, 174, 174, 180, 180, 192, 192, 198, 198, 203, 203, 210, 210, 213, 213, 225, 225, 234, 234, 358, 358, 445, 445, 470, 470, 492, 492, 502, 502, 533, 533, 539, 539, 570, 570, 610, 610, 695, 695, 885, 885, 924, 924], "q = (0, 0, 1/2)": [104, 104, 123, 123, 159, 159, 159, 159, 173, 173, 192, 192, 198, 198, 202, 202, 209, 209, 215, 215, 227, 227, 238, 238, 358, 358, 443, 443, 472, 472, 488, 488, 496, 496, 530, 530, 540, 540, 568, 568, 617, 617, 692, 692, 883, 883, 925, 925], "q = (0, 1/2, 0)": [114, 114, 139, 139, 156, 156, 165, 165, 184, 184, 191, 191, 192, 192, 194, 194, 212, 212, 215, 215, 224, 224, 244, 244, 400, 400, 418, 418, 480, 480, 488, 488, 511, 511, 516, 516, 545, 545, 566, 566, 651, 651, 653, 653, 896, 896, 906, 906], "q = (0, 1/2, 1/2)": [124, 124, 130, 130, 147, 147, 164, 164, 173, 173, 187, 187, 206, 206, 214, 214, 218, 218, 222, 222, 222, 222, 236, 236, 396, 396, 418, 418, 476, 476, 491, 491, 512, 512, 514, 514, 552, 552, 560, 560, 651, 651, 651, 651, 899, 899, 903, 903], "q = (1/2, 1/2, 1/2)": [132, 132, 132, 132, 162, 162, 162, 162, 184, 184, 184, 184, 199, 199, 199, 199, 215, 215, 215, 215, 231, 231, 231, 231, 406, 406, 406, 406, 483, 483, 483, 483, 518, 518, 518, 518, 554, 554, 554, 554, 655, 655, 655, 655, 901, 901, 901, 901], "q = (1/2, 0, 1/2)": [137, 137, 142, 142, 149, 149, 150, 150, 171, 171, 196, 196, 198, 198, 202, 202, 208, 208, 217, 217, 224, 224, 228, 228, 358, 358, 441, 441, 476, 476, 484, 484, 509, 509, 530, 530, 542, 542, 566, 566, 614, 614, 695, 695, 884, 884, 924, 924], "q = (1/2, 1/2, 0)": [149, 149, 149, 149, 161, 161, 161, 161, 183, 183, 183, 183, 198, 198, 198, 198, 209, 209, 209, 209, 223, 223, 223, 223, 406, 406, 406, 406, 486, 486, 486, 486, 517, 517, 517, 517, 556, 556, 556, 556, 655, 655, 655, 655, 901, 901, 901, 901]}, "dispersion_cm-1": {"(ζ, 0, 0)": {"ζ = 0": [0, 0, 0, 128, 138, 157, 177, 178, 180, 186, 188, 197, 202, 203, 206, 206, 212, 214, 214, 214, 218, 226, 244, 246, 357, 357, 442, 452, 471, 477, 480, 489, 503, 505, 507, 536, 544, 553, 555, 577, 608, 616, 691, 695, 880, 890, 922, 925], "ζ = 1/4*": [59, 61, 95, 125, 137, 156, 175, 176, 185, 189, 191, 196, 199, 204, 204, 205, 211, 211, 212, 218, 218, 224, 233, 247, 357, 357, 442, 450, 470, 473, 487, 492, 501, 504, 519, 536, 542, 546, 562, 575, 608, 614, 693, 696, 882, 889, 922, 925], "ζ = 1/2": [104, 104, 108, 108, 166, 166, 174, 174, 180, 180, 192, 192, 198, 198, 203, 203, 210, 210, 213, 213, 225, 225, 234, 234, 358, 358, 445, 445, 470, 470, 492, 492, 502, 502, 533, 533, 539, 539, 570, 570, 610, 610, 695, 695, 885, 885, 924, 924]}, "(0, ζ, 0)": {"ζ = 0": [0, 0, 0, 128, 138, 157, 177, 178, 180, 186, 188, 197, 202, 203, 206, 206, 212, 214, 214, 214, 218, 226, 244, 246, 357, 357, 442, 452, 471, 477, 480, 489, 503, 505, 507, 536, 544, 553, 555, 577, 608, 616, 691, 695, 880, 890, 922, 925], "ζ = 1/4*": [66, 75, 111, 134, 136, 161, 176, 179, 180, 184, 187, 187, 199, 200, 201, 201, 208, 211, 216, 218, 219, 225, 244, 245, 372, 378, 428, 443, 475, 477, 481, 493, 507, 508, 510, 526, 545, 553, 555, 574, 623, 626, 679, 683, 884, 894, 913, 919], "ζ = 1/2": [114, 114, 139, 139, 156, 156, 165, 165, 184, 184, 191, 191, 192, 192, 194, 194, 212, 212, 215, 215, 224, 224, 244, 244, 400, 400, 418, 418, 480, 480, 488, 488, 511, 511, 516, 516, 545, 545, 566, 566, 651, 651, 653, 653, 896, 896, 906, 906]}, "(0, 0, ζ)": {"ζ = 0": [0, 0, 0, 128, 138, 157, 177, 178, 180, 186, 188, 197, 202, 203, 206, 206, 212, 214, 214, 214, 218, 226, 244, 246, 357, 357, 442, 452, 471, 477, 480, 489, 503, 505, 507, 536, 544, 553, 555, 577, 608, 616, 691, 695, 880, 890, 922, 925], "ζ = 1/4*": [56, 65, 88, 133, 136, 161, 170, 172, 172, 187, 191, 193, 200, 205, 205, 207, 209, 210, 215, 216, 220, 229, 236, 243, 358, 358, 441, 449, 469, 476, 484, 489, 499, 500, 515, 536, 541, 548, 560, 575, 611, 617, 691, 694, 881, 887, 923, 925], "ζ = 1/2": [104, 104, 123, 123, 159, 159, 159, 159, 173, 173, 192, 192, 198, 198, 202, 202, 209, 209, 215, 215, 227, 227, 238, 238, 358, 358, 443, 443, 472, 472, 488, 488, 496, 496, 530, 530, 540, 540, 568, 568, 617, 617, 692, 692, 883, 883, 925, 925]}}, "density_of_states": {"bin_width_cm-1": 50, "percent_of_modes": [0, 1, 8, 19, 22, 0, 0, 4, 4, 9, 11, 5, 4, 4, 0, 0, 0, 4, 4]}, "mean_frequency_cm-1": 385, "mean_frequency_by_element_cm-1": {"Y": 184, "Co": 206, "B": 575}, "debye_temperature_of_the_mean_frequency_K": 739, "widest_gap_cm-1": 184, "branch_groups": [{"branches": 24, "range_cm-1": [0, 248], "kinetic_energy_percent": {"Y": 49, "Co": 48}}, {"branches": 4, "range_cm-1": [357, 452], "kinetic_energy_percent": {"B": 92}}, {"branches": 12, "range_cm-1": [469, 577], "kinetic_energy_percent": {"B": 97}}, {"branches": 4, "range_cm-1": [608, 696], "kinetic_energy_percent": {"B": 99}}, {"branches": 4, "range_cm-1": [880, 925], "kinetic_energy_percent": {"B": 100}}], "zero_point_energy_meV_per_atom": 71.6, "vibrational_free_energy_meV_per_atom": {"50 K": 72, "100 K": 70, "200 K": 62, "298 K": 47, "600 K": -34, "1000 K": -197}, "vibrational_entropy_J_per_K_mol_atoms": {"50 K": 0.7, "100 K": 3.9, "200 K": 11.5, "298 K": 18.2, "600 K": 32.8, "1000 K": 44.8}, "isochoric_heat_capacity_J_per_K_mol_atoms": {"50 K": 2.1, "100 K": 7.6, "200 K": 14.6, "298 K": 18.5, "600 K": 22.8, "1000 K": 24.1}, "isochoric_specific_heat_at_298_K_J_per_g_K": 0.436, "mean_on_site_force_constant_N_per_m": {"Y": 200, "Co": 162, "B": 231}, "rms_displacement_along_one_axis_at_298_K_Å": {"Y": 0.059, "Co": 0.063, "B": 0.068}, "rms_displacement_along_one_axis_at_0_K_Å": {"Y": 0.034, "Co": 0.039, "B": 0.056}, "rms_displacement_by_axis_at_298_K_Å": {"Y": {"a": 0.058, "b": 0.062, "c": 0.058}, "Co": {"a": 0.063, "b": 0.062, "c": 0.063}, "B": {"a": 0.069, "b": 0.062, "c": 0.072}}}, "ground_state": {"method": "r²SCAN", "program": "dft", "energy_above_hull_meV_per_atom": 77, "magnetic_order": "antiferromagnetic"}, "notes_on_the_results": {"notes": ["With so small a gap the electrons are smeared by 0.15 eV, as a metal's are, which can put some of them across it.", "The band gap in r²SCAN is too small for Born charges, so the LO–TO splitting is left out near Γ, and the top of each band of modes may be too low. So may the highest frequency, and any gap between the bands may be too wide or not be real.", "The zone's boundary is listed only where a wave doubles the cell. The softest mode there has 71% of its kinetic energy on Y and 23% on Co, and moves the atoms mostly along b. Y moves furthest.", "The forces are those of its calculated antiferromagnetic order at 0 K.", "The remaining notes are on the crystal's structure and ground state.", "Calculated moments can open a gap as narrow as this crystal's in one that is really a metal, as r²SCAN's do in TaSe₂, though a real gap may also be wider."]}, "run_times": {"this_property": ["r²SCAN single point, 60 runs (spin-polarised): from 16 s (16 atoms, 256 k-points) to 4.4 min (32 atoms, 128 k-points) on 16 vCPUs, summing to 1.8 h.", "phonopy, phonon spectrum and thermal properties from given force constants (16 atoms): 2 s on 4 vCPUs (AMD EPYC).", "phonopy, phonon density of states from given force constants (16 atoms): 2 s on 4 vCPUs (AMD EPYC).", "phonopy, phonon dispersion from given force constants (16 atoms): 2 s on 4 vCPUs (AMD EPYC).", "Together these used 29 vCPU-hours."]}}